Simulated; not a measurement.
{"formula": "C15H12ClN3O4", "space_group": "Cc", "property": "spin–orbit splittings at the band edges", "method": {"name": "r²SCAN with spin–orbit coupling", "program": "dft", "known_error": "In our tests on 11 semiconductors with no atom heavier than tellurium, r²SCAN's split-off energies were typically 5% under the measured ones (in Carrier and Wei, arXiv:cond-mat/0403409), while its gaps are usually too narrow, and its spin splittings have had only one test against measurement (Sakano et al., arXiv:1205.3005)."}, "notes": ["The bands, and so the gap, were made self-consistent with spin–orbit coupling, with no atom moved.", "Coordinates of k are in the reciprocal axes of the conventional cell.", "The remaining notes are on the crystal's structure and ground state.", "In a crystal of molecules, the gap in r²SCAN+rVV10 was typically 35 to 45% narrower than by G₀W₀ in our tests."], "structure": {"cell": {"a": 11.045, "b": 13.447, "c": 9.272, "beta": 97.65}, "sites": [["C", "4a", 0, 0.0622, 0], ["C", "4a", 0.0739, 0.2451, 0.8943], ["C", "4a", 0.0911, 0.1547, 0.8251], ["C", "4a", 0.1102, 0.3334, 0.8342], ["C", "4a", 0.1461, 0.1537, 0.6973], ["C", "4a", 0.1619, 0.3331, 0.7048], ["C", "4a", 0.1788, 0.2417, 0.6377], ["C", "4a", 0.1967, 0.4222, 0.6265], ["C", "4a", 0.2812, 0.3313, 0.2006], ["C", "4a", 0.3194, 0.1491, 0.1694], ["C", "4a", 0.3264, 0.2479, 0.1228], ["C", "4a", 0.3592, 0.0694, 0.0921], ["C", "4a", 0.3767, 0.2639, -0.0057], ["C", "4a", 0.4077, 0.0867, 0.9648], ["C", "4a", 0.4152, 0.1844, 0.918], ["H", "4a", 0.0339, 0.2478, 0.9948], ["H", "4a", 0.0629, 0.0856, 0.0946], ["H", "4a", 0.0966, 0.4025, 0.8902], ["H", "4a", 0.1598, 0.0828, 0.6463], ["H", "4a", 0.2192, 0.2418, 0.5376], ["H", "4a", 0.218, 0.4874, 0.3142], ["H", "4a", 0.2595, 0.3204, 0.3108], ["H", "4a", 0.3539, -0.0055, 0.1333], ["H", "4a", 0.3837, 0.3387, 0.954], ["H", "4a", 0.4405, 0.0265, 0.9034], ["H", "4a", 0.4191, 0.3905, 0.4898], ["H", "4a", 0.4727, 0.5147, 0.5125], ["O", "4a", 0.0574, 0.0652, 0.871], ["O", "4a", 0.2005, 0.4193, 0.494], ["O", "4a", 0.4772, 0.2907, 0.7475], ["O", "4a", 0.4905, 0.1324, 0.7102], ["N", "4a", 0.2265, 0.4932, 0.2055], ["N", "4a", 0.2657, 0.4149, 0.1337], ["N", "4a", 0.4646, 0.2039, 0.7832], ["Cl", "4a", 0.2581, 0.1221, 0.3267]], "relaxed_in": "r²SCAN+rVV10", "starting_structure": "a measured one from the Crystallography Open Database"}, "values": {"r²SCAN_gap_without_the_coupling_eV": 2.06, "r²SCAN_gap_with_the_coupling_eV": 2.06, "valence_top_at": "near k = (0.25, 0, −0.5)", "conduction_bottom_at": "near k = (0.62, 0.04, −0.54)", "valence_spin_splitting_meV": 0, "conduction_spin_splitting_meV": 0}, "ground_state": {"method": "r²SCAN+rVV10", "program": "dft", "energy_above_hull_meV_per_atom": 389, "magnetic_order": "none"}, "notes_on_the_results": {"notes": ["Without the coupling, neither edge is a threefold level that lies clear of the other bands, so no split-off energy is given.", "Spins at the valence edge: the band's two branches lie within 1 meV of each other. The edge lies 0.143 Å⁻¹ from the zone-boundary point k = (0, 0, 0.5), where time reversal makes them meet, and 10 meV higher than the band there. That is more than the splitting, so the edge has been moved by something else, and no linear coefficient describes it.", "Spins at the conduction edge: the band's two branches lie within 1 meV of each other. The edge is a valley away from the k-points at which time reversal makes them meet, so it has no linear coefficient.", "The remaining notes are on the crystal's structure and ground state.", "Its volume ends 8% smaller than in the measured structure from which it began. The calculation leaves out thermal and zero-point expansion."]}, "run_times": {"this_property": ["r²SCAN single point, 2 runs (70 atoms): 15 s (18 k-points) and 34 s (60 k-points) on 16 vCPUs (Intel Xeon).", "r²SCAN single point with band energies, 3 runs (70 atoms, 18 k-points): from 29 s (bands at 11 k-points) to 64 s (bands at 47 k-points) on 16 vCPUs (Intel Xeon), summing to 2.6 min.", "r²SCAN+SOC single point with band energies (70 atoms, 18 k-points, with a search for the band edges over many further k-points): 4.6 min on 16 vCPUs (Intel Xeon).", "Together these used 2.2 vCPU-hours."]}}